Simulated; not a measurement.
{"material": "amorphous Al₀.₉In₀.₁O₁.₅ on GaN", "family": "amorphous insulators on GaN and silicon carbide", "design": {"channel": "GaN", "host": "Al", "guest": "In", "share": 0.1, "nitrogen": 0}, "what": "band alignment of amorphous Al₀.₉In₀.₁O₁.₅ on GaN(0001)", "method": "The line-up is the mean of 10 stacks in r²SCAN, and the insulator's edges are the median of 6 vibrating cells in dielectric-dependent PBE0. All were quenched with the learned potential PET-MAD. The channel's edges are HSE06's, with spin–orbit coupling. The code is our DFT code, but for the channel's lattice and spin–orbit shift and the permittivity, which are VASP's. The interfaces are abrupt, with no interlayer. A stack has a gap if r²SCAN gives it over 0.3 eV at its one k-point. The others are averaged in, and the barriers are unsound if they are the majority. VASP is version 6.6.1, in our patched build r9 for the channel, and our patched build r10 for the permittivity. Stacks and cells of the glass are tested by their structures, with limits of our own, and those that fail are left out of the means. A stack fails if no chain of bonds leads through its insulator, if it holds a molecule of N₂, or if it partly crystallised. A cell of the glass fails for either of the last two reasons, and also counts as partly crystallised if neighbouring cations' bond-order vectors q₆ overlap by over 0.5 on average. One with a bond between two anions is also run in r²SCAN on 2×2×2 k-points, and fails unless it has a gap of at least 0.5 eV there. Any that fail several tests are counted under only one. The method's own check against measurements was made without these tests. PET-MAD gives forces in two ways, as the gradient of its energy and by a quicker direct prediction, which needn't agree with it. The glass alone was quenched with the gradient. The stacks, and the glasses in the method's own check against measurements, were quenched with the direct forces. On average, the middles of the stacks' films are 93% as dense as the glass. The optical permittivity is from r²SCAN in VASP.", "check_against_measurements": {"summary": "Barriers for holes were compared with 18 photoemission values from three groups, mostly of simple oxides on GaN. A change of insulator within one group's values was 0.63 eV off, against 1.03 eV for predicting no change, but among the metal oxides alone it was hardly better than predicting no change. Barriers for electrons failed the same check (1.6 eV off, no better than no change), and oxynitrides, the interface's own dipole and the other properties are unchecked.", "properties": {"barrier for holes": {"bar": "missed, with an error in a change of 0.63 eV, where 0.5 was allowed and predicting no change gives 1.03", "least_change_taken_as_resolved": "0.65 eV"}}, "failed": {"barrier for electrons": "an error in a change of 1.63 eV, against a bar of 0.50 and 1.60 for predicting no change"}}, "known_limit": "Against 12 measured cases on GaN and SiC, ten of this method's conduction edges were within about 0.8 eV, as often high as low. MgO's was about 3 eV too low, and that of an oxide of Al and Ti 1.5 eV too high. So a change in the barrier for electrons between insulators was no better than predicting none.", "caveats": ["By our own rule, a cell is partly crystallised if its cations' strongest Bragg peak is over half a perfect crystal's. Glassy ones have 0.15 to 0.4 of it, and some lie between.", "The hybrid's gaps of these glasses can miss those of real films by about 2 eV either way. Silica's is 9.9 eV against a measured 8.9 (Afanas'ev and Stesmans, 2000), and MgO's barriers on GaN are 2.3 eV for holes and 0.1 for electrons, against a measured 1.2 and 2.8 (Supardan and colleagues, 2019)."], "against_photoemission": "This very pair wasn't compared. In the check's Al₂O₃ on GaN, the insulator's conduction edge over the channel's valence edge is 0.13 eV above the median of 3 series of measurements (whose values span 0.8 eV), and the barrier for holes is within 0.1 eV of the median of 2 series of measurements (whose values span 0.8 eV). This design may miss by another amount.", "percent_of_stacks_with_a_gap": 100.0, "channel_gap_ev": 3.154, "values": {"electron_barrier_ev": 1.62, "hole_barrier_ev": 1.519, "insulator_gap_ev": 6.293, "density_g_cm3": 3.368, "optical_permittivity": 2.809}, "standard_errors_of_sampling": {"electron_barrier_ev": 0.152, "hole_barrier_ev": 0.136, "insulator_gap_ev": 0.064, "density_g_cm3": 0.052, "optical_permittivity": 0.026}, "tests_of_the_structures": {"stacks": {"calculated": 10, "passed": 10}, "cells_of_the_glass": {"calculated": 6, "passed": 6}}, "definitions": "The barrier for holes is the channel's valence edge less the insulator's, and that for electrons is the insulator's conduction edge less the channel's. By our own rule, the glass's valence edge passes over one filled level for every 20 anions, which in oxides usually puts it 0.2 to 0.7 eV under the highest, and with nitrogen can put it further. Its conduction edge passes over up to as many empty levels that are spread over fewer than ten atoms.", "run_times": ["r²SCAN and HSE06 on the channel's crystal in our DFT code (4 atoms): 11 s on 16 vCPUs (Intel Xeon).", "melt and quench of the insulator on the channel with PET-MAD, 10 runs (302 atoms): 1,565 to 1,977 s each on 16 vCPUs (AMD EPYC).", "r²SCAN relaxation of the stack in our DFT code, 10 runs (392 atoms): 258 to 489 s each on 16 vCPUs (AMD EPYC, Intel Xeon).", "melt, quench and vibrations of the glass with PET-MAD, on its energy's gradient, 6 runs (125 atoms): 4,369 to 4,657 s each on 4 vCPUs (AMD EPYC).", "r²SCAN relaxation of the glass in our DFT code, 6 runs (125 atoms): 90 to 124 s each on 16 vCPUs (AMD EPYC, Intel Xeon).", "levels of the glass in our DFT code, once with HSE06 and twice with dielectric-dependent PBE0, 6 runs (125 atoms): 134 to 302 s each on 16 vCPUs (AMD EPYC)."]}